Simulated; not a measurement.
{"formula": "Cu2ZnGeSe2S2", "space_group": "Pmn2_1", "property": "point defect", "of": {"defect": "Al on Zn's site"}, "method": {"name": "DD-RSH-CAM supercell at one k-point, with the atoms held where r²SCAN left them after a search in PBEsol, and corrected for its size", "program": "VASP 6.6.1, with our DFT code for the band gap and the permittivities, and pydefect 0.10.1 for the correction", "known_error": "Seventeen donors' levels were 0.19 eV from measured ones on average, but the six deeper than 0.1 eV were 0.4 off and the worst 1.7."}, "notes": ["Charges from +1 to −1 were calculated, in a supercell of 64 atoms whose images lie 12.0 Å apart. There, at one mean-value k-point, away from Γ, VASP relaxed eleven defect structures with PBEsol, and then, with r²SCAN, the best at each charge that the defect held. A relaxation stops, often at its first step in the second functional, once it is predicted to gain under 4 meV more in the first or 8 meV in the second, and that gain is counted. One that runs out of steps may have up to 50 meV left. The size correction (after Kumagai and Oba) uses a static permittivity of 10.4 to 11.2 by axis.", "Only the nearest neighbours are listed, so longer bonds may be left out.", "The remaining notes are on the crystal's structure and ground state.", "r²SCAN puts Cu's and Ag's filled d levels too high, so such a compound's gap is typically 0.6 to 1.1 eV too narrow, and can close."], "caution": "Some of these results are doubtful; see the notes after them.", "structure": {"cell": {"a": 7.672, "b": 6.646, "c": 6.309}, "sites": [["Cu", "4b", 0.249, 0.1895, 0], ["Zn", "2a", 0, 0.3541, 0.485], ["Ge", "2a", 0, 0.6616, 0.9889], ["Se", "4b", 0.2479, 0.8385, 0.1195], ["S", "2a", 0, 0.3431, 0.1126], ["S", "2a", 0, 0.6768, 0.6288]], "relaxed_in": "r²SCAN", "starting_structure": "a calculated one from the Materials Project"}, "values": {"host_band_gap_eV": 1.99, "stable_charges": null, "transition_levels": [{"charges": "+1/-1", "above_valence_band_eV": null, "below_conduction_band_eV": null}]}, "ground_state": {"method": "r²SCAN", "program": "our DFT code", "energy_above_hull_meV_per_atom": 7, "magnetic_order": "none"}, "notes_on_the_results": {"notes": ["VASP then ran DD-RSH-CAM on two of the defect's structures and on the perfect cell, with the atoms held. Those are the states that were stable in r²SCAN or might become so, and the hybrid hasn't tested any other charge. The valence-band top is the perfect cell's highest level, moved by r²SCAN's step from its k-point to the true top, and the gap of 2.0 eV is DD-RSH-CAM's by our DFT code. DD-RSH-CAM's share of exact exchange falls from 100% at short range to 12% at long range, which is the inverse of the crystal's electronic permittivity, and is half way between at 0.4 Å. In our tests DD-RSH-CAM gives Cu₂O its measured gap, but makes those of CuCl, CuBr and CuI 0.5 to 0.8 eV too wide.", "The study in r²SCAN has these doubts. At a charge of −1, but for the move of the conduction-band bottom to HSE06's, electrons are bound hardly more deeply than in the perfect crystal, if at all, and may lie on the host. So that charge isn't counted. Whether a charge more negative than +1 is stable isn't known, since that turns on an energy that this method can't give. The hybrid ran only on its structures, so a level beside a charge of −1 isn't settled here either.", "As the Fermi level rises through the gap, the defect's charge seems to go from +1 to −1. (+1/−1) isn't settled, and came out 1.96 eV above the valence-band top and 0.04 eV below the conduction-band bottom. It takes more than one electron at once, but there the charge 0 lies 0.02 eV higher by a hydrogen-like estimate, so near that a negative U isn't shown.", "Counting from the valence-band top, the study from r²SCAN's energies, in HSE06's gap of 1.5 eV, has (+1/−1) at 1.40 eV. That puts (+1/−1) 0.06 eV below HSE06's conduction-band bottom. Not all of that study's levels are settled.", "At a charge of +1, it has 2 S at 2.27 to 2.30 Å and 2 Se at 2.41 Å, where Zn had 2 S at 2.34 Å and 2 Se at 2.47 Å. At a charge of −1, it has 2 S at 2.20 to 2.28 Å and 2 Se at 2.45 Å, where Zn had 2 S at 2.34 Å and 2 Se at 2.47 Å, and one S atom has moved 1.0 Å off its site.", "At a charge of −1, DD-RSH-CAM leaves a force of 1.1 eV/Å, net of any in the perfect cell, on an atom, so that state might gain up to some tenths of an eV by relaxing.", "At a charge of −1 the extra electrons spread widely from each of the search's usual starting structures that settled in PBEsol, whose conduction band lies too low. So four distorted starting structures were relaxed again at a k-point where that band lies 0.52 eV higher. The lowest structure that kept those electrons localised was relaxed in r²SCAN at the usual k-point, and kept them there too.", "The remaining notes are on the crystal's structure and ground state.", "Learned potentials relaxed some other structures of this formula and put them higher, and DFT didn't calculate them, so one may still be lower."]}, "run_times": {"this_property": ["Our DFT code, r²SCAN DFPT permittivity and Born charges with their ground state (16 atoms, 120 k-points, further k-points of its own for the field's response): 2.3 min on 16 vCPUs (AMD EPYC).", "Our DFT code, RPA@r²SCAN dielectric matrix at one q-point with its ground state (16 atoms, 2 k-points, 1,342 empty bands, 150 eV screening cutoff): 44 s on 16 vCPUs (Intel Xeon).", "Our DFT code, DD-RSH-CAM single point (16 atoms, 54 k-points): 5.5 min on 16 vCPUs (Intel Xeon).", "Our DFT code, r²SCAN single point (16 atoms, 36 k-points): 24 s on 4 vCPUs (Intel Xeon Platinum 8488C).", "Our DFT code, HSE06 single point (16 atoms, 54 k-points): 2.1 min on 16 vCPUs (Intel Xeon).", "Our DFT code, r²SCAN single point with band energies (16 atoms, 64 k-points, bands at 4 k-points): 47 s on 4 vCPUs (Intel Xeon Platinum 8259CL).", "Our DFT code, r²SCAN DFPT Γ-point phonons, permittivity and Born charges with their ground state (16 atoms, 120 k-points, further k-points of its own for the field's response): 3.0 min on 16 vCPUs (AMD EPYC).", "pydefect, finite-size charge corrections, 13 runs: 2 to 3 s each on 4 vCPUs (AMD EPYC), summing to 32 s.", "Its runs, timed or not, include those on the perfect crystal, and the semilocal search for the defect's structures."]}}